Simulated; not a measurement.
{"formula": "SrSe", "space_group": "Fm-3m", "property": "the optical frequencies, with the atoms that move in each", "method": {"name": "lattice dynamics at Γ, starting from the crystal as relaxed in PBEsol", "program": "our DFT code", "run_in": "PBEsol", "as_run": ["Our DFT code calculated the vibrations at Γ by perturbation theory in PBEsol, for the relaxed crystal."], "in_general": "The harmonic frequencies at the zone centre of the primitive cell are calculated in the ground state's own method and magnetic order, for a metal or an insulator. They leave out the longitudinal shift, anharmonicity and the rest of the zone, so they can't show that a crystal is stable. Against 15 or more crystals' measurements, r²SCAN's and HSE06's highest frequency was typically 2 or 3% off, more if soft. Our DFT code gives the force constants, or VASP the forces on displaced atoms, from which our own scripts take them. The scripts impose the crystal's symmetry and the acoustic sum rule, and find the modes."}, "notes": ["Our DFT code calculated the vibrations at Γ by perturbation theory in PBEsol, for the relaxed crystal."], "structure": {"cell": {"a": 6.198}, "sites": [["Sr", "4a", 0, 0, 0], ["Se", "4b", 0.5, 0.5, 0.5]], "relaxed_in": "PBEsol", "starting_structure": "a measured one from the Crystallography Open Database"}, "values": {"lowest_optical_vibration_at_Γ_in_cm⁻¹": 136, "highest_vibration_at_Γ_without_the_longitudinal_shift_in_cm⁻¹": 136}, "notes_on_the_results": {"notes": ["Optical vibrations at Γ in cm⁻¹: 136 (×3). Its kinetic energy is 53% Se and 47% Sr. In a polar crystal these are the transverse frequencies.", "Each element's frequency in cm⁻¹, if one of its atoms moved in every primitive cell, all in step, with the other atoms held, as a root mean square over sites and directions: Sr 94 and Se 99. The root mean square of all the frequencies at Γ, with the three acoustic ones as zero, is 96 cm⁻¹."]}, "run_times": {"this_calculation": ["Our DFT code, PBEsol DFPT Γ-point phonons with their ground state (2 atoms, 6×6×6 k-mesh): 7 s on 4 vCPUs (Intel Xeon)."]}}